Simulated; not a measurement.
{"formula": "Ta2PtSe4S2", "space_group": "C2/m", "property": "plasma frequency and Fermi velocity", "method": {"name": "r²SCAN+rVV10", "program": "The DFT code and BoltzTraP2 26.3.1", "known_error": "In our tests on 28 metals, its plasma frequencies missed the measured ones by 13% in the median and were mostly too high, most of all in the magnets Fe and FeSn, at 1.7 and 2.6 times the measured."}, "notes": ["BoltzTraP2 interpolated the bands from 2235 irreducible k-points. The sums over the Fermi surface are at 300 K, without spin–orbit coupling. The plasma frequency is Drude's, unscreened. All electrons are taken to have one mean free path λ, which isn't calculated. Correlations that make electrons heavier are left out."], "caution": "Some of these results are doubtful; see the notes after them.", "values": {"plasma_frequency_eV": 2.31, "rms_fermi_velocity_1e5_m_per_s": 5.79, "resistivity_times_mean_free_path_1e-16_ohm_m2": 55.6, "lowest_plasma_frequency_eV": 0.32, "highest_plasma_frequency_eV": 3.87, "resistivity_times_mean_free_path_along_best_axis_1e-16_ohm_m2": 20.3, "resistivity_times_mean_free_path_along_worst_axis_1e-16_ohm_m2": null}, "structure": {"cell": {"a": 12.41, "b": 3.339, "c": 10.179, "beta": 115.07}, "sites": [["Pt", "2a", 0, 0, 0], ["Ta", "4i", 0.3242, 0, 0.7145], ["Se", "4i", 0.0021, 0, 0.2427], ["Se", "4i", 0.3391, 0, 0.4536], ["S", "4i", 0.2065, 0, 0.1249]], "relaxed_in": "r²SCAN+rVV10", "starting_structure": "a calculated one from the Open Quantum Materials Database"}, "ground_state": {"method": "r²SCAN+rVV10", "program": "dft", "energy_above_hull_meV_per_atom": 13, "magnetic_order": "none"}, "notes_on_the_results": {"notes": ["The plasma frequency is 3.87 eV along b, 0.95 at 7° from the normal to the ab plane and 0.32 at 7° from a, with a root mean square of 2.31. On their own k-mesh, these sums have 0.13 states per eV and atom at the Fermi level.", "The resistivity times λ is 20.3 × 10⁻¹⁶ Ω m² along b, 247 at 5° from the normal to the ab plane and 1800 at 5° from a, with a harmonic mean of 55.6. A product of over 999 isn't given as a value, since it is only rough, and the k-mesh's noise can make it far too low.", "Its free electrons move almost only along one direction. Such a metal often opens a gap by a Peierls distortion, which needs a larger cell or less symmetry than the relaxation allows."]}, "run_times": {"this_property": ["r²SCAN+rVV10 single point with band energies, 8 runs (9 atoms, 288 k-points): from 14 s (bands at 111 k-points) to 34 s (bands at 1,117 k-points) on 16 vCPUs (AMD EPYC), summing to 2.7 min.", "BoltzTraP2, band interpolation and Boltzmann transport, 4 runs (9 atoms, 3 bands): from 2 s (111 irreducible k-points) to 24 s (2,235 irreducible k-points) on 4 vCPUs (AMD EPYC), summing to 33 s.", "Together these used 46 vCPU-minutes."]}}